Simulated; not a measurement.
{"formula": "YNi2Al", "space_group": "R-3m", "property": "electric field gradients and quadrupole couplings", "method": {"name": "r²SCAN", "program": "our DFT code", "known_error": "In our tests on 74 crystals, 83 quadrupole couplings of various elements lay typically 10% from the measured ones, and within 25% four times in five, though small ones can be far off."}, "notes": ["The gradients are for atoms at rest. Vzz is the tensor's principal value of largest size. A coupling is the size of eQVzz/h, for the isotope's tabulated quadrupole moment Q (Stone, IAEA, INDC(NDS)-0833, 2021).", "The gradient at Ni is less sure than the known error says. In our repeats of gradients over 0.3 × 10²¹ V/m² that passed our other checks, our DFT code's and VASP's sizes differed by over a quarter at 17 of 48 sites of Ni and 12 of 44 of Ir, against 4% of all others."], "caution": "Some of these results are doubtful; see the notes after them.", "structure": {"cell": {"a": 4.12, "c": 13.633}, "sites": [["Y", "3a", 0, 0, 0], ["Ni", "6c", 0, 0, 0.2002], ["Al", "3b", 0, 0, 0.5]], "relaxed_in": "r²SCAN", "starting_structure": "a calculated one from the Alexandria database"}, "values": {"sites": {"Y": {"Vzz_1e21_V_per_m2": -8.0, "asymmetry": 0.0}, "Ni": {"Vzz_1e21_V_per_m2": 4.72, "asymmetry": 0.0, "isotope": "61Ni", "quadrupole_coupling_size_MHz": 18.5, "highest_NQR_line_MHz": 9.25}, "Al": {"Vzz_1e21_V_per_m2": 4.18, "asymmetry": 0.0, "Vzz_axis": "along c", "isotope": "27Al", "quadrupole_coupling_size_MHz": 14.8, "highest_NQR_line_MHz": 4.44}}}, "ground_state": {"method": "r²SCAN", "program": "our DFT code", "energy_above_hull_meV_per_atom": 22, "magnetic_order": "none"}, "notes_on_the_results": {"notes": ["By Löwdin's projections, Al's p orbital along the axis of Vzz holds 0.83 electrons, and the two across it 0.92 each on average. These counts move charge from anions to cations, so they compare only between sites with like neighbours, and to about 0.03 electron. In our tests an imbalance of under 0.2 electron followed the gradient poorly.", "At Y and Ni, a coarser mesh of k-points may change the gradient by up to a quarter, or by 0.04 × 10²¹ V/m² where it is small.", "The remaining notes are on the crystal's structure and ground state.", "Another structure of this formula, one built by analogy with a form of YPd₂Al, in space group P6_3/mmc, lies 16 meV per atom below the crystal."]}, "run_times": {"this_property": ["Our DFT code, r²SCAN single point with electric field gradients (4 atoms, 15,680 k-points): 15 s on 16 vCPUs (AMD EPYC).", "Our DFT code, r²SCAN single point with electric field gradients (4 atoms, 6,400 k-points): 23 s on 4 vCPUs (AMD EPYC).", "Our DFT code, r²SCAN single point (4 atoms, 3,584 k-points): 19 s on 4 vCPUs (AMD EPYC).", "Together these used 6.8 vCPU-minutes."]}}